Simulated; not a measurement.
{"formula": "V6NiSb", "space_group": "Pm-3", "property": "magnetic ground state among collinear orders", "method": {"name": "r²SCAN", "program": "dft", "known_error": "On metals of V to Ni other than oxides and halides in our tests, it told rightly whether a magnet has a net moment or is an antiferromagnet in 82 of 96, made strong magnets' net moments 14% too large on average, and gave moments to 13 of 22 that have no magnetic order. Its competing phases and elements may have used any of our builds. Put on one zero, their energies agreed within 0.13 meV per atom in nine of ten, but about one magnetic run in fifty ended in another state."}, "notes": ["The moments are spins alone, and a site's is that within a sphere whose radius is about 0.4 of its atom's shortest bond.", "The values with spin–orbit coupling rest on a further run, with no atom moved and the spins started along c. All the others leave it out.", "The polarisation is averaged over about 0.1 eV.", "Moments that are too large can reverse the polarisation's sign, as they do in iron.", "In our tests r²SCAN made most magnetic metals' net moments too large, a few by over half. A weak moment can be several times too large, and even a large one may not be real."], "caution": "Some of these results are doubtful; see the notes after them.", "structure": {"cell": {"a": 4.796}, "sites": [["V", "6f", 0.2359, 0, 0.5], ["Ni", "1a", 0, 0, 0], ["Sb", "1b", 0.5, 0.5, 0.5]], "relaxed_in": "r²SCAN", "starting_structure": "a calculated one from the Open Quantum Materials Database"}, "values": {"magnetic_order": "ferromagnetic", "kind_of_order_is_decided_in_this_method": true, "net_moment_μB_per_formula_unit": 3.85, "magnetisation_T": 0.41, "site_moments_μB": {"V": 0.42, "Ni": 0.54}, "spin_polarisation_at_fermi_level_percent": 4, "with_spin_orbit": {"sizes_of_spin_moments_μB": {"V": 0.43, "Ni": 0.55}, "net_spin_moment_μB_per_formula_unit": 3.93}, "without_it_on_the_same_k_points": {"sizes_of_spin_moments_μB": {"V": 0.43, "Ni": 0.55}, "net_spin_moment_μB_per_formula_unit": 3.94}, "list_of_orders": [{"order": "parallel spins", "energy_meV_per_magnetic_atom": 0}, {"order": "spins opposed in 1/3 of the V–V pairs at 2.26 Å and 2/3 at 2.53 Å (0.5 μB on V and 0.1 μB on Ni)", "energy_meV_per_magnetic_atom": 10.4}, {"order": "spins opposed in none of the V–V pairs at 2.26 Å and all at 2.53 Å (no moment on Ni)", "energy_meV_per_magnetic_atom": 16.1}, {"order": "spins opposed in all of the V–V pairs at 2.26 Å and none at 2.53 Å (0.2 μB on V and no moment on Ni)", "energy_meV_per_magnetic_atom": 22}]}, "ground_state": {"method": "r²SCAN", "program": "dft", "energy_above_hull_meV_per_atom": 99}, "notes_on_the_results": {"notes": ["By their coarse meshes of k-points, the list's energies can be several meV off.", "This is the lowest state found from 11 collinear starts. The list's distances and energies, per V or Ni atom, are from rougher runs with fewer k-points, on the structure relaxed from parallel spins. With the two compared states relaxed and with the full k-points, the best other state lies 8.8 meV per V or Ni atom higher. The list leaves out the state without moments, which lies at +23."]}}